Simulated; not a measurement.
{"formula": "Ba2Sr(PO4)2", "space_group": "R-3m", "property": "refractive index and optical absorption", "method": {"name": "r²SCAN by independent particles, moved to HSE06's gap, without excitons, local fields, phonons or spin–orbit coupling", "program": "dft", "known_error": "In our tests on 54 crystals with direct gaps over 1.2 eV, it missed the refractive index measured below the gap by 3% on average, while Abbe numbers were about a quarter too high, and absorption near the edge was often only half the measured."}, "notes": ["The onsets share the error of HSE06's gap. In our tests on 19 crystals other than halides to which it gave over 6 eV, HSE06 missed the measured gap, mostly an edge of absorption, by 0.65 eV on average, and was usually too narrow.", "Coordinates of k are in the reciprocal axes of the conventional cell.", "The remaining notes are on the crystal's structure and ground state.", "The gap in r²SCAN is typically 20 to 30% too narrow, by our tests."], "structure": {"cell": {"a": 5.547, "c": 20.773}, "sites": [["Ba", "6c", 0, 0, 0.2072], ["Sr", "3a", 0, 0, 0], ["P", "6c", 0, 0, 0.4035], ["O", "6c", 0, 0, 0.33], ["O", "18h", 0.1521, 0.8479, 0.5712]], "relaxed_in": "r²SCAN", "starting_structure": "a calculated one from the Materials Project"}, "values": {"refractive_index_at_long_wavelengths": 1.73, "electronic_permittivity": 2.99, "refractive_index_at_589_nm": 1.75, "birefringence_at_long_wavelengths": 0.002, "birefringence_at_589_nm": 0.002, "abbe_number": 68, "onset_of_direct_absorption_at_1_per_μm_eV": 7.56, "onset_above_band_gap_eV": 0.39, "onset_of_direct_absorption_at_10_per_μm_eV": 7.72, "direct_absorption_at_589_nm_per_μm": 0, "efficiency_of_an_ideal_solar_cell_0.5_μm_thick_by_direct_absorption_percent": 0.0}, "ground_state": {"method": "r²SCAN", "program": "dft", "energy_above_hull_meV_per_atom": 9, "magnetic_order": "none"}, "notes_on_the_results": {"notes": ["Every transition is moved up by 1.06 eV, which makes the least direct gap 7.21 eV, as in HSE06. The band gap in HSE06 is 7.17 eV, and without phonons nothing is absorbed between the two.", "The transition across r²SCAN's least direct gap, at a point near k = (0.17, 0, 1.47), is weak: its Kane energy 2|p|²/m is 0.02 eV, as a mean over polarisations (0.03 across c and 0.00 along c). The first transition at that point whose mean Kane energy is 1 eV or more lies 0.57 eV higher.", "Direct absorption that is under 1 per μm, but can still matter in a thick piece, begins at the least direct gap of 7.21 eV.", "Some polarisation reaches 1 per μm at 7.34 eV, and at 7.60 eV all of them do, a spread of 0.25 eV. By axis, it is first reached at 7.60 eV across c and 7.34 eV along c.", "Up to 14 eV, the mean ε₂, smoothed, has peaks of 1.6 at 8.0 eV and 3.7 at 10.2 eV."]}, "run_times": {"this_property": ["HSE06 single point with band energies (13 atoms, 36 k-points, bands at 4 k-points): 14 s on 16 vCPUs (AMD EPYC).", "r²SCAN single point with independent-particle optics, 2 runs (13 atoms, 108 k-points): 14 s (1 k-point for the optics, 43 empty bands) and 7.4 min (58 empty bands) on 4 vCPUs (AMD EPYC).", "Together these used 34 vCPU-minutes."]}}